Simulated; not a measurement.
{"formula": "Mg16TaAl12", "space_group": "R3m", "property": "plasma frequency and Fermi velocity", "method": {"name": "r²SCAN", "program": "The DFT code and BoltzTraP2 26.3.1", "known_error": "In our tests on 28 metals, its plasma frequencies missed the measured ones by 13% in the median and were mostly too high, most of all in the magnets Fe and FeSn, at 1.7 and 2.6 times the measured."}, "notes": ["BoltzTraP2 interpolated the bands from 2290 irreducible k-points. The sums over the Fermi surface are at 300 K, without spin–orbit coupling. The plasma frequency is Drude's, unscreened. All electrons are taken to have one mean free path λ, which isn't calculated. Correlations that make electrons heavier are left out."], "structure": {"cell": {"a": 14.883, "c": 8.705}, "sites": [["Mg", "3a", 0, 0, 0], ["Mg", "9b", 0.1073, 0.8927, 0.4859], ["Mg", "9b", 0.1124, 0.8876, 0.8745], ["Mg", "9b", 0.1975, 0.8025, 0.1108], ["Mg", "18c", 0.0332, 0.3607, 0.3546], ["Ta", "3a", 0, 0, 0.3592], ["Al", "9b", 0.212, 0.788, 0.5899], ["Al", "9b", 0.2732, 0.7268, 0.3403], ["Al", "18c", 0.0009, 0.1774, 0.1836]], "relaxed_in": "r²SCAN", "starting_structure": "a calculated one from the Alexandria database"}, "values": {"plasma_frequency_eV": 2.96, "rms_fermi_velocity_1e5_m_per_s": 4.03, "resistivity_times_mean_free_path_1e-16_ohm_m2": 26.0, "lowest_plasma_frequency_eV": 2.91, "highest_plasma_frequency_eV": 2.98, "resistivity_times_mean_free_path_along_best_axis_1e-16_ohm_m2": 24.9, "resistivity_times_mean_free_path_along_worst_axis_1e-16_ohm_m2": 28.4}, "ground_state": {"method": "r²SCAN", "program": "dft", "energy_above_hull_meV_per_atom": 72, "magnetic_order": "none"}, "notes_on_the_results": {"notes": ["The plasma frequency is 2.98 eV in the ab plane and 2.91 along c, with a root mean square of 2.96. On their own k-mesh, these sums have 0.40 states per eV and atom at the Fermi level.", "The resistivity times λ is 24.9 × 10⁻¹⁶ Ω m² in the ab plane and 28.4 along c, with a harmonic mean of 26.0."]}, "run_times": {"this_property": ["r²SCAN single point with band energies, 12 runs (29 atoms, 5×5×5 k-mesh): from 27 s (bands at 26 k-points) to 3.6 min (bands at 1,145 k-points) on 16 vCPUs, summing to 23 min.", "BoltzTraP2, band interpolation and Boltzmann transport, 6 runs (29 atoms, 11 bands): from 3 s (26 irreducible k-points) to 39 s (2,290 irreducible k-points) on 4 vCPUs (AMD EPYC), summing to 65 s.", "Together these used 6.2 vCPU-hours."]}}